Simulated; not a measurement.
{"material": "A free film of polar orthorhombic (Pmn2₁) HfO2 with (101) faces, 2 layers of cations thick, at its crystal's own lattice, bare", "series": ["A free film of HfO2 with faces that come from the fluorite cube's {100}, 2 layers of cations thick, at its crystal's own lattice, bare. What changes is the phase and its face.", "A free film of polar orthorhombic (Pmn2₁) HfO2 with (101) faces, at its crystal's own lattice, bare. What changes is the thickness."], "method": "Plane-wave PAW DFT in VASP 6.6.1, with static nuclei and a 600 eV cutoff, on a neutral periodic film of Hf4O8 with 14 Å of vacuum and a dipole correction. It was cut from the crystal's r²SCAN+rVV10 structure (indexed on a cell of 3.406, 5.131 and 3.787 Å at 90.0°, 90.0° and 90.0°), with a face of 5.093 × 5.131 Å at 90.0°. Energies are on a 2×2 k-mesh that is shifted off Γ. Levels are on a 2×2 one with Γ, which can miss a band's edge, and so are HSE06's energies, as differences from r²SCAN+rVV10's. One-shot HSE06 is HSE06's energy and levels on r²SCAN+rVV10's orbitals, without self-consistency. There is no vibrational energy, substrate or electrode. The learned potential PET-MAD, with an electrostatic term of ours, relaxed 356 arrangements of a face on 1 cut between the layers of cations, with the inside held, and then 35 whole films. With its steps, r²SCAN+rVV10 relaxed 2 structures, and this is the lowest. The others ended +1.66 eV from it. One that only DFT keeps may have little or no barrier against leaving its phase. No larger cell was searched, and no other phase unless the film fell into it. Every atom was free, with no symmetry. The other functionals' values are single points on that structure and on its crystal's. By our own marks, a film keeps its phase if at most a twentieth of its middle layers' bonds break, as few are new, and as vectors they lie within 0.35 Å of the crystal's on average. A bond that moves by over 1.2 Å counts as broken.", "known_errors": ["r²SCAN+rVV10's bare surface energies, as means over Wulff shapes, against 17 measured on oxides, nearly all by calorimetry on powders: 28% off on average (our mark is 25%), and 7 are too large in size; the changes between them are 79% off (mark 50%), and 37 of 49 go the right way. This missed our marks. The measurements disagree too: monoclinic ZrO2 has 3.45 J/m² by its heat of solution (Radha et al., 2009), and 1.93 by that of adsorbing water (Drazin and Castro, 2015).", "r²SCAN+rVV10's shifts of the outer atoms, against 18 from diffraction on TiO2, Al2O3, MgO and ZnO: 64% off on average (our mark is 40%), and 12 are too large in size; 16 of 18 have the right sign. This missed our marks.", "The crystals' ionisation energies in HSE06, one-shot or self-consistent, against 9 from photoemission on oxides and GaN: 7% off on average (our mark is 10%), and 3 are too large in size; the changes between them are 71% off (mark 50%), and 24 of 27 go the right way. This missed our marks.", "A search with twice the effort, from another seed, found a lower form, by over 0.02 J/m², in 0 of 40 bare films that keep their phase. The largest gain was 0.00 J/m², or 0% of their mean surface energy.", "The records give the forms so found, but a film with no such start may have missed as much.", "In PBEsol, Quantum ESPRESSO's energies for each area differ from VASP's by 1.1% on average, in 82 of our bare films.", "On average over the 348 of our bare HfO2 films that had both, one-shot HSE06 differs from self-consistent HSE06 by 0.3% in the energy for each area, +0.05 eV (+0.6%) in the ionisation energy and +0.13 eV (+2.5%) in the gap.", "Another code, our DFT code, with its own PAW files, puts the polar, antipolar and tetragonal crystals' r²SCAN+rVV10 energies over the monoclinic's within 2.1 meV per cation of VASP's, and within 3.5%."], "doubts": ["Some of these results are doubtful; see the notes after them."], "thickness_at_the_crystal's_density_nm": 0.51, "r²SCAN+rVV10_phase": "Of the 14 bonds that its middle has as cut, it has broken 4, and it has made 1 new. As vectors they lie 0.84 Å from the crystal's. The coordination there is 4.7. So it has left its phase, as it was cut.", "energies": {"about": "The film's energy over that of its crystal, for the area of its two faces, so it's their mean.", "excess_energy_J_per_m2": {"r²SCAN+rVV10": 1.621, "r²SCAN": 1.359, "PBEsol": 1.305, "LDA": 1.588, "one-shot HSE06": 1.173, "HSE06": 1.169, "spread_as_percent_of_the_main_value": 28}, "the_compound's_usual_phase": "monoclinic (P2₁/c)", "the_film's_energy_over_that_phase's_crystal_meV_per_cation": {"r²SCAN+rVV10": 1431.6, "r²SCAN": 1233.5, "PBEsol": 1179.4, "LDA": 1396.0, "one-shot HSE06": 1092.7, "HSE06": 1088.9}, "its_own_crystal's_part_of_that_meV_per_cation": {"r²SCAN+rVV10": 109.9, "r²SCAN": 125.0, "PBEsol": 115.1, "LDA": 101.0, "one-shot HSE06": 136.2, "HSE06": 135.6}}, "r²SCAN+rVV10_stress": {"about": "The film's stress beyond its crystal's, as the mean of its two faces. It's positive where a face would shrink, and x is along the cell's first axis.", "excess_stress_N_per_m": {"xx": 1.06, "yy": 1.23, "xy": 5.13}}, "r²SCAN+rVV10_polarisation": {"the_crystal's_bound_charge_by_formal_charges": "0.66 e on each face of the cell (41 μC/cm²), positive on the top"}, "levels_eV": {"the_top's_vacuum_over_the_bottom's": {"r²SCAN+rVV10": 0.0, "r²SCAN": 0.0, "PBEsol": 0.0, "LDA": 0.0, "HSE06": 0.0}, "about_the_edges": "Against the vacuum beside each face. The film's own edges are its last filled and first empty levels, wherever in the film they lie.", "the_film's_own_edges": {"r²SCAN+rVV10": {"top": {"ionisation_energy": 7.59, "electron_affinity": 2.81}, "bottom": {"ionisation_energy": 7.59, "electron_affinity": 2.81}, "gap": 4.78}, "one-shot HSE06": {"top": {"ionisation_energy": 8.37, "electron_affinity": 2.34}, "bottom": {"ionisation_energy": 8.37, "electron_affinity": 2.34}, "gap": 6.03}, "HSE06": {"top": {"ionisation_energy": 8.32, "electron_affinity": 2.4}, "bottom": {"ionisation_energy": 8.32, "electron_affinity": 2.4}, "gap": 5.91}}}, "r²SCAN+rVV10_structure": {"about": "Coordinations are Hoppe's effective ones, with their weighted bond lengths. An anion's charge is Bader's, with its hydrogens'. A face's anions are those down to 1.2 Å under its outer layer of cations.", "space_group_within_0.05_A": "P-1", "its_cut_leaves_two_like_faces": false, "the_crystal": {"coordination": 6.7, "bond_A": 2.128, "bader_charge_e": 2.66, "anions": ["4 O on 3 cations at 2.09 Å, -1.31 e", "4 O on 4 cations at 2.19 Å, -1.34 e"]}, "layers_of_cations_from_the_top": {"coordination": [4.7, 4.7], "bond_A": [2.023, 2.023], "bader_charge_e": [2.58, 2.58]}, "spacings_between_them_A": [2.742], "their_changes_from_the_crystal's_percent": [8.3], "each_face's_anions_and_any_foreign_ones_inside": {"top": ["2 O on 2 cations at 2.00 Å, -1.27 e", "2 O on 3 cations at 2.07 Å, -1.31 e"], "bottom": ["2 O on 2 cations at 2.00 Å, -1.27 e", "2 O on 3 cations at 2.07 Å, -1.31 e"]}, "cell_A": [[5.093, 0.0, 0.0], [0.0, 5.131, 0.0], [0.0, 0.0, 18.5]], "fractional_positions": {"O": "0.2662 0.0263 0.6210; 0.7662 0.5262 0.6210; 0.2367 0.4960 0.5298; 0.7367 0.9960 0.5297; 0.1738 0.9307 0.4703; 0.6738 0.4307 0.4703; 0.1443 0.4005 0.3790; 0.6443 0.9005 0.3790", "Hf": "0.0225 0.7815 0.5741; 0.5225 0.2815 0.5741; 0.3881 0.6452 0.4259; 0.8880 0.1452 0.4259"}}, "notes_on_the_results": {"doubts": ["This film has left the phase that it was cut from, so its values are those of what it became, and its energy for each area isn't that phase's surface energy. "]}, "run_times": ["a crystal's r²SCAN+rVV10 relaxation in VASP, with steps from PET-MAD, 6 runs (12 atoms): 264 to 519 s each on 8 vCPUs (AMD EPYC).", "a search of the faces with the learned potential PET-MAD, 2 runs (12 atoms): 122 to 130 s each on 16 vCPUs (AMD EPYC, Intel Xeon).", "a film's r²SCAN+rVV10 relaxation in VASP, with steps from PET-MAD, 2 runs (12 atoms): 306 to 1,180 s each on 8 vCPUs (AMD EPYC, Intel Xeon).", "a film's single points in VASP, in r²SCAN+rVV10, r²SCAN, PBEsol and the LDA, with Bader's charges by critic2 (12 atoms): 208 s on 8 vCPUs (AMD EPYC).", "a film's one-shot HSE06 single point in VASP, after one in r²SCAN+rVV10 (12 atoms): 113 s on 16 vCPUs (Intel Xeon).", "a film's HSE06 single point in VASP, after one in r²SCAN+rVV10 (12 atoms): 335 s on 16 vCPUs (AMD EPYC).", "a crystal's single points in VASP, in r²SCAN+rVV10, r²SCAN, PBEsol and the LDA, with Bader's charges by critic2, 2 runs (12 atoms): 176 to 302 s each on 8 vCPUs (AMD EPYC).", "a crystal's one-shot HSE06 single point in VASP, after one in r²SCAN+rVV10, 3 runs (12 atoms): 91 to 155 s each on 8 vCPUs (AMD EPYC).", "a crystal's HSE06 single point in VASP, after one in r²SCAN+rVV10 (12 atoms): 715 s on 16 vCPUs (AMD EPYC).", "a crystal's HSE06 single point in VASP, after one in r²SCAN+rVV10, 2 runs (12 atoms): 583 to 634 s each on 32 vCPUs (AMD EPYC).", "a crystal's r²SCAN+rVV10 relaxation in VASP, with steps from PET-MAD, 3 runs (12 to 24 atoms): 415 to 482 s each on 16 vCPUs (AMD EPYC).", "a crystal's single points in VASP, in r²SCAN+rVV10, r²SCAN, PBEsol and the LDA, with Bader's charges by critic2 (12 atoms): 176 s on 16 vCPUs (AMD EPYC)."]}